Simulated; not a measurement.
{"formula": "Ca3Cu4Zn2", "space_group": "C2/m", "property": "Bader charges", "method": {"name": "r²SCAN, with Bader's analysis of the density", "program": "our DFT code", "known_error": "In our tests on over 100 crystals, our DFT code's and VASP's mean charges of an element differed by 0.01 e in the median, and by about 0.3 e at most, in perchlorates, where our DFT code's match a calculation with all the electrons."}, "notes": ["Sites are numbered by element in the order of the structure's list, and are given only where an element's atoms differ by 0.05 e or more.", "A Bader charge is not an oxidation state: in a salt it's usually smaller, and in an alloy it also counts how the atoms share the space.", "Our own script averages the atoms' charges, and gives any maximum of the density on a bond between two like atoms of a non-metal or metalloid to those atoms.", "Electrons between the atoms, as in an electride, count as an atom's unless the density has a maximum there."], "caution": "The crystal's structure or ground state is in some doubt; see the notes after the results.", "values": {"mean_charges_e": {"Ca": 1.36, "Cu": -0.8, "Zn": -0.44}, "charges_of_unlike_sites_e": {"Cu1": -0.74, "Cu2": -0.86}, "mean_basin_volumes_Å3": {"Ca": 14.3, "Cu": 22.7, "Zn": 21.6}}, "structure": {"cell": {"a": 10.496, "b": 4.274, "c": 8.33, "beta": 108.91}, "sites": [["Ca", "2a", 0, 0, 0], ["Ca", "4i", 0.3649, 0, 0.3069], ["Cu", "4i", 0.093, 0, 0.4287], ["Cu", "4i", 0.2714, 0, 0.9363], ["Zn", "4i", 0.3351, 0, 0.6715]], "relaxed_in": "r²SCAN", "starting_structure": "a calculated one from the Alexandria database"}, "ground_state": {"method": "r²SCAN", "program": "our DFT code", "energy_above_hull_meV_per_atom": 43, "magnetic_order": "none"}, "notes_on_the_results": {"notes": ["The remaining notes are on the crystal's structure and ground state.", "The crystal lies 43 meV per atom above another structure of this formula, one from OQMD in space group C2/m too but with its atoms arranged differently."]}, "run_times": {"this_property": ["Our DFT code, r²SCAN single point with Bader charges (9 atoms, 480 k-points): 20 s on 16 vCPUs (Intel Xeon)."]}}